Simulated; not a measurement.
{"reaction": "PMe2 → PMe + Me", "what": "Loss of Me from dimethylphosphorus as a radical, in the gas", "ligands": {"Me": "methyl"}, "about": "Each species is calculated as one uncharged molecule in vacuum, in its lowest form found, whatever its form in a real solid, liquid or vapour. Molecules are chosen to fill series, and some have never been made.", "series": ["Loss of Me from MMe2 as a radical, in the gas", "Loss of X from PX2 as a radical, in the gas", "Loss of Me from PMeₙ as a radical, in the gas"], "method": {"program": "The DFT code, in Gaussian basis sets, with all electrons and scalar relativity (X2C).", "structures": "Shapes, conformers and spins were searched with the learned potential OrbMol-v2. The lowest few of each spin were then relaxed in PBE0-D3(BJ), which also gave the harmonic vibrations. That used x2c-TZVPPall on C and H, and the energies' basis on other atoms.", "energies": "Single points on those structures, each with a search for lower electronic states, in x2c-TZVPPall (quadruple zeta from K on) with added diffuse functions, and with no counterpoise correction. Open shells are unrestricted, and so is a singlet where that lowers it. Each species has the spin that is lowest in ωB97M-V, which is the main method. ωB97M(2) is a double hybrid.", "CCSD(T)": "On restricted Hartree–Fock orbitals, in x2c-TZVPPall, plus MP2's change on going to x2c-QZVPPall with added diffuse functions. Hf to Hg instead have cc-pwCVTZ-PP and cc-pwCVQZ-PP, with core potentials. The valence is correlated, with any shells just under it, and the rest is frozen. It isn't extrapolated to a complete basis.", "thermal_terms": "An ideal gas at 1 bar, of rigid rotors with PBE0-D3(BJ)'s unscaled harmonic vibrations. The entropy of modes under about 100 cm⁻¹ is damped by Grimme's formula. Only one conformer counts, so entropies and free energies of floppy molecules are rough. All the methods share these terms, and the spin–orbit shift.", "charges_and_bond_orders": "Intrinsic charges and spin populations come from the DFT code's own form of intrinsic atomic orbitals, and bond orders are Wiberg–Mayer indices in similar orbitals.", "spin_orbit_coupling": "Only degenerate radicals' first-order lowering is counted, from their PBE0 orbitals, or for a free atom from the DFT code's built-in PBE atom."}, "check_against_measurements": "On 36 measured main-group bond enthalpies (nearly all to H, halogens or alkyls, and none of them to Ga or In), ωB97M-V is off by a mean of 10 kJ/mol (3.1%), and passes the marks that were set beforehand. Its changes between like molecules are 18% off, and 40 of the 40 clear ones have the right sign. The other methods' mean errors are PBE0-D3(BJ) 4.7% on 39, r²SCAN-D4 5.4% on 39, ωB97M(2) 3.3%, CCSD(T) 3.3% on 38. Cases that the two ωB97M functionals were probably fitted to don't count for those.", "check_of_the_search": "Of 139 random reactions that were searched again, with 2.5 times the effort and other random starts, 0 of 263 species and 2 of 32 saddles came out over 4 kJ/mol lower. The largest fall in a barrier was 41 kJ/mol (13%). The reaction enthalpies moved by a mean of 0.1 kJ/mol (0.04%). That leaves out 1 whose repeat hadn't ended.", "products_less_reactants": {"enthalpy_at_298_K_kJ_per_mol": {"ωB97M-V": 291.8, "PBE0-D3(BJ)": 284.6, "r²SCAN-D4": 269.3, "ωB97M(2)": 287.2, "CCSD(T)": 277.7}, "agreement": "The 5 values agree on its sign. They span 22 kJ/mol, or 8% of ωB97M-V's.", "its_parts_kJ_per_mol": {"ωB97M-V electronic energy": 307.4, "spin–orbit shift": 0.0, "PBE0-D3(BJ) zero-point energy": -21.0, "heating to 298 K": 5.3}, "PBE0-D3(BJ)_entropy_at_298_K_J_per_mol_K": 145, "ωB97M-V_Gibbs_energy_at_1_bar_kJ_per_mol": {"298 K": 248, "500 K": 219, "700 K": 189}, "D3(BJ)_dispersion's_part_of_PBE0's_value_kJ_per_mol": 6.2}, "the_broken_bond_in_PBE0-D3(BJ)": {"ligand": "Me", "distances_Å": {"P–C": 1.839}, "bond_order": 1.02, "relaxed_force_constant_N_per_m": 285, "ligand's_intrinsic_charge_e": -0.17, "ligand's_Bader_charge_e": -0.51, "electronic_energy_to_part_the_unrelaxed_fragments_kJ_per_mol": 334, "their_relaxation_afterwards_kJ_per_mol": {"the rest": 0, "the ligand": -34}}, "ceilings_on_the_rate": {"method": "A rough ceiling, as no path was searched: the equilibrium constant, times the rate at which the two products would rejoin if every collision of hard spheres 5 Å across did so, and at most kT/h. A barrier to rejoining, a change of spin or the need to line up makes the real rate lower, perhaps by powers of ten. It's the forward rate alone, in the high-pressure limit, so a small molecule at a reactor's pressure can be far slower, and a surface far faster. The rates aren't checked against measurements, and an error of 10 kJ/mol changes one 8-fold at 300 °C. The methods share their entropies, whose error can be tenfold too, and isn't in the spread.", "200 °C": {"log10_of_the_rate_per_s": {"ωB97M-V": -14.5, "PBE0-D3(BJ)": -13.7, "r²SCAN-D4": -12.0, "ωB97M(2)": -14.0, "CCSD(T)": -13.0}, "spread_across_methods_in_powers_of_ten": 2.5, "in_ωB97M-V": {"set_by": "the products' parting", "ΔH_kJ_per_mol": 292, "log10_of_the_prefactor_of_exp(−ΔH/RT)_per_s": 17.7}}, "300 °C": {"log10_of_the_rate_per_s": {"ωB97M-V": -8.9, "PBE0-D3(BJ)": -8.3, "r²SCAN-D4": -6.9, "ωB97M(2)": -8.5, "CCSD(T)": -7.6}, "spread_across_methods_in_powers_of_ten": 2.0, "in_ωB97M-V": {"set_by": "the products' parting", "ΔH_kJ_per_mol": 292, "log10_of_the_prefactor_of_exp(−ΔH/RT)_per_s": 17.7}}, "400 °C": {"log10_of_the_rate_per_s": {"ωB97M-V": -5.0, "PBE0-D3(BJ)": -4.5, "r²SCAN-D4": -3.3, "ωB97M(2)": -4.7, "CCSD(T)": -3.9}, "spread_across_methods_in_powers_of_ten": 1.7, "in_ωB97M-V": {"set_by": "the products' parting", "ΔH_kJ_per_mol": 291, "log10_of_the_prefactor_of_exp(−ΔH/RT)_per_s": 17.6}}}, "species": [{"species": "PMe2", "name": "dimethylphosphorus", "formula": "C2H6P", "spin": "doublet", "⟨S²⟩_in_ωB97M-V": 0.753, "starts_relaxed": {"by the learned potential": 16, "by DFT, until clearly higher": 1}, "in_PBE0-D3(BJ)": {"bonds_to_the_centre": [{"ligand": "Me", "count": 2, "distances_Å": {"P–C": 1.839}, "bond_order": 1.02, "relaxed_force_constant_N_per_m": 285, "ligand's_intrinsic_charge_e": -0.17}], "angles_degrees": {"C–P–C": [98]}, "centre's_charge_e": {"intrinsic": 0.34, "Bader": 1.01}, "centre's_intrinsic_spin_population": 0.97, "dipole_moment_D": 1.52, "highest_filled_level_eV": -5.94, "orbital_gap_eV": 3.81, "zero_point_energy_kJ_per_mol": 193.1, "entropy_at_298_K_J_per_mol_K": 293, "strongest_harmonic_infrared_bands_[cm⁻¹,km/mol]": [[718, 21], [967, 27], [1459, 22], [3030, 22], [3103, 15]], "atoms_Å": "P 0.000 0.000 0.000; C 0.549 -0.385 -1.713; H -0.306 -0.633 -2.349; H 1.062 0.476 -2.142; H 1.233 -1.237 -1.720; C -0.792 -1.613 0.393; H -1.197 -1.593 1.405; H -0.068 -2.429 0.323; H -1.608 -1.826 -0.304"}}, {"species": "PMe", "name": "methylphosphorus", "formula": "CH3P", "spin": "triplet", "⟨S²⟩_in_ωB97M-V": 2.004, "spins_tried": ["singlet", "triplet"], "starts_relaxed": {"by the learned potential": 34, "by DFT, until clearly higher": 6}, "in_PBE0-D3(BJ)": {"bonds_to_the_centre": [{"ligand": "Me", "count": 1, "distances_Å": {"P–C": 1.833}, "bond_order": 1.06, "relaxed_force_constant_N_per_m": 285, "ligand's_intrinsic_charge_e": -0.14}], "centre's_charge_e": {"intrinsic": 0.14, "Bader": 0.49}, "centre's_intrinsic_spin_population": 1.96, "dipole_moment_D": 1.44, "highest_filled_level_eV": -6.57, "orbital_gap_eV": 4.29, "zero_point_energy_kJ_per_mol": 93.9, "entropy_at_298_K_J_per_mol_K": 244, "strongest_harmonic_infrared_bands_[cm⁻¹,km/mol]": [[711, 20], [787, 3], [1436, 21], [3028, 5], [3113, 5]], "atoms_Å": "P 0.000 0.000 0.000; C -1.080 1.459 0.259; H -0.558 2.229 0.832; H -1.983 1.179 0.807; H -1.382 1.891 -0.699"}}, {"species": "Me", "name": "methyl radical", "formula": "CH3", "smiles": "[CH3]", "spin": "doublet", "⟨S²⟩_in_ωB97M-V": 0.753}], "run_times": ["search over shapes, conformers and spins, with the learned potential OrbMol-v2, 3 runs (4 to 9 atoms): 14 to 15 s each on 4 vCPUs (AMD EPYC).", "PBE0-D3(BJ) relaxations and vibrations, in the DFT code, 3 runs (4 to 9 atoms): 14 to 53 s each on 4 vCPUs (AMD EPYC, Intel Xeon).", "single points in four functionals, with PBE0's charges and bond orders, in the DFT code, 3 runs (4 to 9 atoms): 15 to 57 s each on 4 vCPUs (AMD EPYC).", "CCSD(T) in a triple-zeta basis, and MP2 in a quadruple-zeta one, in the DFT code (9 atoms): 36 s on 8 vCPUs (AMD EPYC).", "CCSD(T) in a triple-zeta basis, and MP2 in a quadruple-zeta one, in the DFT code, 2 runs (4 to 5 atoms): 4 to 8 s each on 4 vCPUs (AMD EPYC).", "PBE0-D3(BJ) single points of the two unrelaxed fragments, in the DFT code (5 atoms): 6 s on 4 vCPUs (AMD EPYC)."]}